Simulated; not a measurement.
{"formula": "AgHg2GaS4", "space_group": "I-42m", "property": "point defect", "of": {"defect": "Hg vacancy"}, "method": {"name": "HSE06 supercell at one k-point, with the atoms held where r²SCAN left them after a search in PBEsol, and corrected for its size", "program": "VASP 6.6.1, with our DFT code for the band gap and the permittivities, and pydefect 0.10.1 for the correction", "known_error": "This sort of defect wasn't checked systematically, but donors' levels deeper than 0.1 eV were 0.3 eV from measured ones on average, and anion vacancies' 0.5 eV; it binds localised holes less deeply than our study in r²SCAN, by up to 2 eV in the widest gaps."}, "notes": ["Charges from +4 to −2 were calculated, in a supercell of 48 atoms whose images lie 10.8 Å apart. There, at one mean-value k-point, away from Γ, VASP relaxed 32 defect structures with PBEsol, and then, with r²SCAN, the best at each charge that the defect held. A relaxation stops, often at its first step in the second functional, once it is predicted to gain under 4 meV more in the first or 8 meV in the second, and that gain is counted. One that runs out of steps may have up to 50 meV left. The size correction (after Kumagai and Oba) uses a static permittivity of 13.5 to 19.1 by axis, from our DFT code's perturbation theory with r²SCAN. That functional gives this crystal a direct gap of only 0.53 eV, so the permittivity is a rough one, from a coarse k-mesh that avoids the points of high symmetry.", "VASP then ran HSE06 on six of the defect's structures and on the perfect cell, with the atoms held. Those are the states that were stable in r²SCAN or might become so, and the hybrid hasn't tested any other charge. The valence-band top is the perfect cell's highest level, moved by r²SCAN's step from its k-point to the true top, and the gap of 1.2 eV is HSE06's by our DFT code. These values leave out spin–orbit coupling, which hardly changes the ground state's gap.", "Only the nearest neighbours are listed, so longer bonds may be left out.", "The remaining notes are on the crystal's structure and ground state.", "r²SCAN puts Cu's and Ag's filled d levels too high, so such a compound's gap is typically 0.6 to 1.1 eV too narrow, and can close."], "caution": "Some of these results are doubtful; see the notes after them.", "values": {"host_band_gap_eV": 1.19, "stable_charges": [4, 2, 0, -2], "further_charges_may_be_stable": true, "transition_levels": [{"charges": "+4/+2", "above_valence_band_eV": null, "below_conduction_band_eV": null}, {"charges": "+2/0", "above_valence_band_eV": 0.6, "below_conduction_band_eV": 0.59}, {"charges": "0/-2", "above_valence_band_eV": 0.6, "below_conduction_band_eV": 0.59}]}, "structure": {"cell": {"a": 5.841, "c": 11.124}, "sites": [["Ag", "2a", 0, 0, 0], ["Hg", "4d", 0, 0.5, 0.25], ["Ga", "2b", 0, 0, 0.5], ["S", "8i", 0.2304, 0.2304, 0.3856]], "relaxed_in": "r²SCAN", "starting_structure": "a calculated one, made by putting other elements into a structure from the Materials Project or the Crystallography Open Database and relaxing it with the learned potential PET-OMat"}, "ground_state": {"method": "r²SCAN", "program": "our DFT code", "energy_above_hull_meV_per_atom": 18, "magnetic_order": "none"}, "notes_on_the_results": {"notes": ["A hybrid can put a charge's structures and spins in another order than r²SCAN does, and tends to favour bonds between anions. So any other one that r²SCAN had relaxed was to be repeated too, if by r²SCAN's differences of energy it would come within 0.2 eV of being stable in HSE06, within 0.5 eV at a charge that HSE06 hadn't yet run, or within 0.8 eV where it has more such bonds than r²SCAN's choice. One such state at a charge of +3 was left out, since r²SCAN holds its carriers only loosely. It may be stable all the same. No other came so near.", "As the Fermi level rises through the gap, the defect's charge goes from +4 to +2, then 0, then −2. (+2/0) lies 0.60 eV above the valence-band top and 0.59 eV below the conduction-band bottom. It takes more than one electron at once (negative U), and there the charge +1 lies 0.57 eV higher by a hydrogen-like estimate. (0/−2) lies 0.60 eV above the valence-band top and 0.59 eV below the conduction-band bottom. It takes more than one electron at once (negative U), and there the charge −1 lies 0.22 eV higher.", "At a charge of −2, its 4 nearest S (at first 2.56 Å away) move about 0.25 Å inwards. At a charge of 0, one S atom nearby moves 1.0 Å towards the site, and then has 1 S at 2.10 Å and 1 Ga at 2.38 Å, while one other S atom moves 1.0 Å towards the site. At a charge of +2, one S atom nearby moves 2.2 Å, into the empty site, and then has 2 S at 2.05 to 2.17 Å. At a charge of +4, one S atom nearby moves 2.2 Å, into the empty site, and then has 2 S at 1.97 to 2.13 Å, while one other S atom moves 2.2 Å towards the site, and 4 atoms have between them formed 3 S–S bonds of 1.97 to 2.13 Å.", "With self-interaction taken out, the study in r²SCAN traps a hole 0.50 eV from the valence-band top, at a charge of −1. Methods can differ by half an eV or more on such a carrier, even on one structure.", "At a charge of 0 or above, the vacancy's holes can bond the anions around it in many ways. So further starting structures brought those anions together, or moved one towards the empty site. The most promising new structures, if any, were also relaxed in r²SCAN, and count where it finds them clearly lower. A still lower one isn't ruled out. That near the valence-band top, and at so high a charge, (+4/+2) may not lie in the gap at all, given the error of the correction for the cell's size.", "The study in r²SCAN has these doubts, which the hybrid hasn't tested. With the Fermi level at the valence-band top, Ga on Hg's site and a distant vacancy of Ga together may cost less, so there this vacancy may turn into such a pair.", "Separate calculations, on this crystal or similar ones, suggest that, at a charge of +4, the vacancy may have a lower structure than this search found. So the values that this is estimated to change most aren't given, and others may be off by some tenths of an eV. The other values and notes are for the structures that were found, which may persist behind a barrier that wasn't calculated."]}, "run_times": {"this_property": ["Our DFT code, HSE06 single point with band energies (8 atoms, 75 k-points, bands at 1 k-point): 32 s on 16 vCPUs (AMD EPYC).", "Our DFT code, r²SCAN single point with band energies (8 atoms, 5×5×5 k-mesh, bands at 4 k-points): 8 s on 4 vCPUs (AMD EPYC).", "Our DFT code, r²SCAN DFPT permittivity and Born charges with their ground state (8 atoms, 75 k-points): 8.0 min on 4 vCPUs (AMD EPYC).", "Our DFT code, r²SCAN DFPT Γ-point phonons with their ground state (8 atoms, 75 k-points): 7.8 min on 16 vCPUs (AMD EPYC).", "pydefect, finite-size charge corrections, 46 runs: 2 to 4 s each on 4 vCPUs, summing to 1.8 min.", "Its runs, timed or not, include those on the perfect crystal, and the semilocal search for the defect's structures."]}}